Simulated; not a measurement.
{"material": "amorphous La₀.₇Al₀.₃O₁.₅ on 4H-SiC", "family": "amorphous insulators on GaN and silicon carbide", "design": {"channel": "4H-SiC", "host": "La", "guest": "Al", "share": 0.3, "nitrogen": 0}, "what": "one cell of amorphous La₀.₇Al₀.₃O₁.₅", "formula": "Al12La28O60", "method": "Quenched from the melt with the learned potential PET-MAD, which also gave the vibrations, and relaxed with its cell in r²SCAN (our DFT code). The gap with vibrations is from one snapshot, so its difference from the gap at rest is noisy. A gap is at Γ. It passes over one filled level for every 20 anions, and up to as many empty ones that are spread over fewer than ten atoms. The optical permittivity is from r²SCAN in VASP.", "check_against_measurements": {"summary": "Barriers for holes were compared with 18 photoemission values from three groups, mostly of simple oxides on GaN. A change of insulator within one group's values was 0.63 eV off, against 1.03 eV for predicting no change, but among the metal oxides alone it was hardly better than predicting no change. Barriers for electrons failed the same check (1.6 eV off, no better than no change), and oxynitrides, the interface's own dipole and the other properties are unchecked.", "properties": {"barrier for holes": {"bar": "missed, with an error in a change of 0.63 eV, where 0.5 was allowed and predicting no change gives 1.03", "least_change_taken_as_resolved": "0.65 eV"}}, "failed": {"barrier for electrons": "an error in a change of 1.63 eV, against a bar of 0.50 and 1.60 for predicting no change"}}, "known_limit": "Against 12 measured cases on GaN and SiC, ten of this method's conduction edges were within about 0.8 eV, as often high as low. MgO's was about 3 eV too low, and that of an oxide of Al and Ti 1.5 eV too high. So a change in the barrier for electrons between insulators was no better than predicting none.", "caveats": ["By our own rule, a cell is partly crystallised if its cations' strongest Bragg peak is over half a perfect crystal's. Glassy ones have 0.15 to 0.4 of it, and some lie between.", "The hybrid's gaps of these glasses can miss those of real films by about 2 eV either way. Silica's is 9.9 eV against a measured 8.9 (Afanas'ev and Stesmans, 2000), and MgO's barriers on GaN are 2.3 eV for holes and 0.1 for electrons, against a measured 1.2 and 2.8 (Supardan and colleagues, 2019)."], "quench_ps": 14.1, "partly_crystallised": false, "density_g_cm3": 5.325, "optical_permittivity_zz": 3.733, "gap_ev": {"r2scan": 3.914, "hse06": 4.902, "dielectric_dependent_pbe0": 5.795, "dielectric_dependent_pbe0_with_vibrations": 5.449}, "cations": {"Al": {"anions_around": 4.0, "median_bond_angstrom": 1.758}, "La": {"anions_around": 6.464, "median_bond_angstrom": 2.479}}, "largest_force_left_ev_angstrom": 0.036, "structure_from_learned_potential": {"lattice_angstrom": [[11.695, 0.0, 0.0], [0.0, 11.695, 0.0], [0.0, 0.0, 11.695]], "sites_fractional": [["O", 0.246, 0.1941, 0.5123], ["La", 0.9805, 0.6652, 0.929], ["O", 0.5575, 0.2528, 0.8392], ["O", 0.6125, 0.4584, 0.4655], ["La", 0.5403, 0.3583, 0.2862], ["La", 0.1757, 0.7358, 0.3679], ["O", 0.3034, 0.8115, 0.6559], ["La", 0.8931, 0.7209, 0.2359], ["O", 0.5643, 0.8326, 0.2949], ["O", 0.7003, 0.2455, 0.383], ["Al", 0.7169, 0.5391, 0.3878], ["O", 0.8277, 0.1459, 0.0777], ["La", 0.5573, 0.7392, 0.5024], ["O", 0.7662, 0.0575, 0.8539], ["O", 0.3587, 0.3879, 0.3969], ["Al", 0.7198, 0.7576, 0.0171], ["Al", 0.7788, 0.7723, 0.7529], ["La", 0.1566, 0.2257, 0.6973], ["O", 0.0398, 0.8569, 0.9435], ["La", 0.903, 0.0655, 0.7002], ["O", 0.8874, 0.4108, 0.126], ["O", 0.2249, 0.0543, 0.1814], ["La", 0.3823, 0.4303, 0.9592], ["Al", 0.4007, 0.9381, 0.9807], ["O", 0.7844, 0.8131, 0.896], ["O", 0.4361, 0.0729, 0.0426], ["O", 0.9456, 0.2637, 0.6728], ["O", 0.0549, 0.1426, 0.8798], ["O", 0.7527, 0.6692, 0.4534], ["La", 0.7842, 0.3169, 0.5477], ["La", 0.8866, 0.9775, 0.9988], ["O", 0.2917, 0.8975, 0.3754], ["Al", 0.6754, 0.915, 0.2369], ["O", 0.7856, 0.9344, 0.338], ["O", 0.6118, 0.0495, 0.2165], ["O", 0.4427, 0.3246, 0.6148], ["O", 0.3167, 0.2619, 0.8319], ["O", 0.0523, 0.3692, 0.3389], ["O", 0.2285, 0.5915, 0.4843], ["La", 0.412, 0.9979, 0.2431], ["La", 0.9399, 0.2849, 0.9702], ["Al", 0.5381, 0.4509, 0.5979], ["Al", 0.4381, 0.2327, 0.7476], ["O", 0.0042, 0.6129, 0.3577], ["O", 0.5926, 0.6859, 0.0193], ["O", 0.8458, 0.6386, 0.7466], ["La", 0.2541, 0.59, 0.6826], ["O", 0.7411, 0.8689, 0.1127], ["La", 0.1375, 0.1861, 0.3145], ["La", 0.1583, 0.8758, 0.7753], ["O", 0.0625, 0.6863, 0.1255], ["O", 0.2561, 0.3499, 0.0814], ["O", 0.7781, 0.3697, 0.8888], ["O", 0.8231, 0.6562, 0.0595], ["O", 0.9665, 0.1042, 0.3567], ["O", 0.1198, 0.0233, 0.6566], ["O", 0.6381, 0.7823, 0.7008], ["La", 0.3256, 0.9827, 0.5554], ["Al", 0.9745, 0.4756, 0.4083], ["O", 0.0795, 0.6841, 0.7317], ["O", 0.5284, 0.9348, 0.541], ["O", 0.4989, 0.8911, 0.8798], ["Al", 0.3737, 0.2663, 0.4856], ["O", 0.0603, 0.2388, 0.1339], ["O", 0.6584, 0.4019, 0.676], ["La", 0.5998, 0.9881, 0.7357], ["O", 0.4771, 0.5795, 0.6405], ["Al", 0.3235, 0.5326, 0.3827], ["La", 0.8517, 0.2614, 0.2442], ["O", 0.2605, 0.5828, 0.2526], ["La", 0.509, 0.6827, 0.8305], ["O", 0.5705, 0.4868, 0.8863], ["O", 0.4836, 0.4745, 0.1274], ["O", 0.1498, 0.4213, 0.7049], ["La", 0.1616, 0.867, 0.1001], ["O", 0.4447, 0.6232, 0.3831], ["O", 0.3352, 0.6024, 0.8738], ["La", 0.4714, 0.6682, 0.1892], ["O", 0.6556, 0.3007, 0.1382], ["La", 0.1052, 0.4637, 0.15], ["O", 0.4327, 0.0952, 0.6928], ["O", 0.3757, 0.8469, 0.1044], ["O", 0.9478, 0.4982, 0.5537], ["O", 0.9972, 0.8429, 0.4093], ["O", 0.2573, 0.9548, 0.9364], ["La", 0.93, 0.7089, 0.5581], ["La", 0.639, 0.0694, 0.436], ["La", 0.6996, 0.4875, 0.0611], ["Al", 0.9366, 0.9599, 0.3309], ["O", 0.8621, 0.8668, 0.6697], ["Al", 0.6462, 0.3756, 0.8212], ["O", 0.7362, 0.1193, 0.6007], ["O", 0.0362, 0.4752, 0.9423], ["O", 0.977, 0.9138, 0.189], ["O", 0.8301, 0.4392, 0.3763], ["La", 0.6304, 0.1461, 0.0255], ["La", 0.964, 0.4607, 0.7412], ["O", 0.4541, 0.17, 0.3988], ["La", 0.2216, 0.1643, 0.0094], ["O", 0.6624, 0.5591, 0.2515]]}, "structure_after_r2scan": {"lattice_angstrom": [[11.816, -0.168, -0.258], [-0.168, 11.409, -0.076], [-0.258, -0.076, 11.976]], "sites_fractional": [["O", 0.249, 0.1935, 0.4977], ["La", 0.9425, 0.6469, 0.9718], ["O", 0.5612, 0.23, 0.8254], ["O", 0.622, 0.4572, 0.4743], ["La", 0.5433, 0.3476, 0.2815], ["La", 0.1827, 0.7447, 0.4002], ["O", 0.2527, 0.8108, 0.5848], ["La", 0.8948, 0.7184, 0.2642], ["O", 0.5645, 0.8359, 0.2833], ["O", 0.7112, 0.2481, 0.3903], ["Al", 0.7179, 0.5334, 0.3879], ["O", 0.8285, 0.148, 0.0821], ["La", 0.5725, 0.7372, 0.4969], ["O", 0.7575, 0.0494, 0.8612], ["O", 0.3656, 0.3806, 0.3808], ["Al", 0.7029, 0.7715, 0.0307], ["Al", 0.7981, 0.7761, 0.7671], ["La", 0.1672, 0.239, 0.671], ["O", 0.0359, 0.8271, 0.9498], ["La", 0.9034, 0.0789, 0.7248], ["O", 0.8857, 0.4294, 0.1204], ["O", 0.2222, 0.057, 0.1626], ["La", 0.3663, 0.4393, 0.9416], ["Al", 0.3936, 0.9251, 0.9697], ["O", 0.7767, 0.7929, 0.9096], ["O", 0.4368, 0.0631, 0.0341], ["O", 0.964, 0.2761, 0.6967], ["O", 0.0184, 0.1072, 0.9132], ["O", 0.7595, 0.6721, 0.4436], ["La", 0.793, 0.3269, 0.5575], ["La", 0.8932, 0.977, 0.0062], ["O", 0.2854, 0.9104, 0.3523], ["Al", 0.6702, 0.9286, 0.2305], ["O", 0.7856, 0.9362, 0.3282], ["O", 0.6062, 0.066, 0.2283], ["O", 0.443, 0.3259, 0.6103], ["O", 0.3192, 0.2584, 0.8216], ["O", 0.0538, 0.3727, 0.3408], ["O", 0.2383, 0.5675, 0.4773], ["La", 0.4119, 0.9983, 0.2277], ["La", 0.9332, 0.2916, 0.9738], ["Al", 0.5474, 0.4507, 0.5996], ["Al", 0.436, 0.2287, 0.741], ["O", 0.0125, 0.6215, 0.3873], ["O", 0.5824, 0.6843, 0.0227], ["O", 0.8557, 0.6362, 0.7562], ["La", 0.2747, 0.6068, 0.6636], ["O", 0.7067, 0.9093, 0.0925], ["La", 0.1376, 0.1831, 0.3019], ["La", 0.1279, 0.8721, 0.7735], ["O", 0.0497, 0.6738, 0.142], ["O", 0.247, 0.3468, 0.0568], ["O", 0.7596, 0.3568, 0.911], ["O", 0.7984, 0.6773, 0.0977], ["O", 0.9672, 0.1136, 0.3522], ["O", 0.106, 0.0448, 0.6835], ["O", 0.6659, 0.7952, 0.696], ["La", 0.3318, 0.9879, 0.5359], ["Al", 0.9823, 0.4758, 0.417], ["O", 0.0861, 0.6762, 0.6963], ["O", 0.5267, 0.9298, 0.5396], ["O", 0.4906, 0.8853, 0.8688], ["Al", 0.3791, 0.2661, 0.4772], ["O", 0.055, 0.249, 0.1389], ["O", 0.6618, 0.3989, 0.6833], ["La", 0.5966, 0.9961, 0.7368], ["O", 0.4934, 0.5873, 0.6339], ["Al", 0.3289, 0.5291, 0.3744], ["La", 0.8528, 0.2714, 0.2446], ["O", 0.2663, 0.5837, 0.2482], ["La", 0.5355, 0.6792, 0.8258], ["O", 0.5601, 0.4731, 0.8806], ["O", 0.4754, 0.4675, 0.1157], ["O", 0.1832, 0.4361, 0.7144], ["La", 0.1602, 0.852, 0.1026], ["O", 0.4478, 0.6267, 0.3834], ["O", 0.3548, 0.6207, 0.8514], ["La", 0.4641, 0.6636, 0.1876], ["O", 0.656, 0.2982, 0.1409], ["La", 0.1127, 0.4622, 0.1552], ["O", 0.4224, 0.0901, 0.6835], ["O", 0.369, 0.8369, 0.094], ["O", 0.949, 0.4846, 0.5584], ["O", 0.9908, 0.8535, 0.4192], ["O", 0.2495, 0.9423, 0.9261], ["La", 0.931, 0.7117, 0.5655], ["La", 0.6443, 0.0701, 0.4386], ["La", 0.6827, 0.4847, 0.0645], ["Al", 0.9354, 0.9655, 0.3311], ["O", 0.9063, 0.8672, 0.7114], ["Al", 0.6417, 0.3634, 0.8224], ["O", 0.741, 0.1234, 0.6073], ["O", 0.0409, 0.4769, 0.9481], ["O", 0.9765, 0.9106, 0.1967], ["O", 0.8373, 0.4475, 0.3731], ["La", 0.6354, 0.1345, 0.0238], ["La", 0.004, 0.486, 0.7468], ["O", 0.4582, 0.162, 0.4047], ["La", 0.2149, 0.1554, 0.9956], ["O", 0.6476, 0.5374, 0.2586]]}, "run_times": ["r²SCAN and HSE06 on the channel's crystal in our DFT code (8 atoms): 8 s on 16 vCPUs (Intel Xeon).", "melt, quench and vibrations of the glass with PET-MAD, 6 runs (100 atoms): 1,392 to 1,941 s each on 4 vCPUs (AMD EPYC).", "r²SCAN relaxation of the glass in our DFT code, 6 runs (100 atoms): 110 to 1,092 s each on 16 vCPUs (AMD EPYC, Intel Xeon).", "levels of the glass in our DFT code, once with HSE06 and twice with dielectric-dependent PBE0, 6 runs (100 atoms): 223 to 820 s each on 16 vCPUs (AMD EPYC, Intel Xeon).", "melt and quench of the insulator on the channel with PET-MAD, 10 runs (270 atoms): 967 to 1,431 s each on 16 vCPUs (AMD EPYC).", "r²SCAN relaxation of the stack in our DFT code, 10 runs (366 atoms): 293 to 808 s each on 16 vCPUs (AMD EPYC, Intel Xeon)."]}